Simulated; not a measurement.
{"formula": "NaBa2ReN4", "space_group": "P2_1/m", "property": "refractive index and optical absorption", "method": {"name": "r²SCAN by independent particles, moved to HSE06's gap, without excitons, local fields, phonons or spin–orbit coupling", "program": "dft", "known_error": "In our tests on 54 crystals with direct gaps over 1.2 eV, it missed the refractive index measured below the gap by 3% on average, while Abbe numbers were about a quarter too high, and absorption near the edge was often only half the measured."}, "notes": ["If p, d or f levels of Re form a band edge, spin–orbit coupling mixes them, which can brighten a weak or forbidden transition, though not one that parity forbids, and can shrink the spread between polarisations.", "The onsets share the error of HSE06's gap. In our tests on 150 semiconductors to which it gave 1 to 4 eV, HSE06 missed the measured gap by 0.3 eV on average, and was up to about 1 eV too narrow in ionic ones.", "The remaining notes are on the crystal's structure and ground state.", "The gap in r²SCAN is typically 20 to 30% too narrow, by our tests."], "values": {"refractive_index_at_long_wavelengths": 2.28, "electronic_permittivity": 5.19, "refractive_index_at_589_nm": 2.39, "refractive_index_at_589_nm_by_polarisation": {"along b": 2.35, "at 24° from c": 2.39, "at 11° from a": 2.44}, "birefringence_at_long_wavelengths": 0.07, "birefringence_at_589_nm": 0.092, "abbe_number": 15, "onset_of_direct_absorption_at_1_per_μm_eV": 3.31, "onset_above_band_gap_eV": 0.12, "onset_of_direct_absorption_at_10_per_μm_eV": 3.93, "direct_absorption_at_589_nm_per_μm": 0, "efficiency_of_an_ideal_solar_cell_0.5_μm_thick_by_direct_absorption_percent": 2.1}, "structure": {"cell": {"a": 6.477, "b": 6.118, "c": 7.565, "beta": 102.63}, "sites": [["Na", "2e", 0.2226, 0.25, 0.2982], ["Ba", "2e", 0.7514, 0.25, 0.4611], ["Ba", "2e", 0.7568, 0.25, 0.9625], ["Re", "2e", 0.2188, 0.25, 0.7865], ["N", "2e", 0.3554, 0.25, 0.0222], ["N", "2e", 0.4098, 0.25, 0.6399], ["N", "4f", 0.0464, 0.0131, 0.7404]], "relaxed_in": "r²SCAN", "starting_structure": "a guess, made by putting other elements into another crystal's structure, and relaxing or resizing it with learned potentials"}, "ground_state": {"method": "r²SCAN", "program": "dft", "energy_above_hull_meV_per_atom": 0, "magnetic_order": "none"}, "notes_on_the_results": {"notes": ["Every transition is moved up by 0.63 eV, which makes the least direct gap 3.21 eV, as in HSE06. That is also its band gap, to within 0.02 eV.", "The transition across r²SCAN's least direct gap, at Γ, is forbidden or nearly so: its Kane energy 2|p|²/m is under 0.01 eV. The first transition at that point whose mean Kane energy is 1 eV or more lies 1.20 eV higher.", "Some polarisation reaches 1 per μm at 3.28 eV, and at 3.74 eV all of them do, a spread of 0.46 eV. The first polarisation lies at 33° from c and the last at 27° from a, 71° apart.", "Up to 10 eV, the mean ε₂, smoothed by 0.1 eV, has peaks of 5.6 at 4.5 eV, 5.5 at 6.6 eV and 6.9 at 7.8 eV.", "Sunlight (AM1.5G) offers 1.1 mA/cm² above the band gap of 3.20 eV, of which a film 500 nm thick on a mirror, with no reflection at its front, absorbs 0.8. With only the radiative loss of a perfect absorber with that gap, a film's efficiency would be 2.1%."]}, "run_times": {"this_property": ["HSE06 single point with band energies (16 atoms, 36 k-points, bands at 10 k-points): 36 s on 16 vCPUs (Intel Xeon).", "r²SCAN single point with independent-particle optics (16 atoms, 60 k-points, 30-point k-mesh for the optics, 152 bands, k·p interpolation between the k-points): 2.4 min on 4 vCPUs (Intel Xeon).", "r²SCAN single point with independent-particle optics (16 atoms, 60 k-points, 1 k-point for the optics, 59 empty bands): 44 s on 4 vCPUs (Intel Xeon).", "Together these used 22 vCPU-minutes."]}}